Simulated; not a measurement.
{"formula": "SrLa2Se4", "space_group": "Fd-3m", "property": "effective masses", "method": {"name": "r²SCAN+rVV10 without spin–orbit coupling or phonons, as the bare bands' conductivity masses, averaged over each edge's carriers at 300 K", "program": "The DFT code and BoltzTraP2 26.3.1", "known_error": "In our tests against HSE06 with spin–orbit coupling, r²SCAN's mean masses were 8% off for the electrons of 12 semiconductors and 13% off for the holes of nine, which were mostly too light."}, "notes": ["The distance to the next band is the least at one k-point, among the states within 0.1 eV of the edge.", "Spin–orbit coupling splits a degenerate valence top, and in our tests on nine cubic crystals made the holes' density-of-states mass 1.8 times lighter.", "The remaining notes are on the crystal's structure and ground state.", "The gap in r²SCAN+rVV10 is typically 20 to 30% too narrow, by our tests."], "caution": "The crystal's structure or ground state is in some doubt; see the notes after the results.", "values": {"electron_mass_mₑ": 0.66, "electron_density_of_states_mass_mₑ": 1.0, "effective_density_of_conduction_states_at_300_K_per_cm3": 2.6e+19, "conduction_bottom_at": "Γ", "distance_to_the_next_conduction_band_eV": 0.0, "hole_mass_mₑ": 1.4, "hole_density_of_states_mass_mₑ": 6.3, "effective_density_of_valence_states_at_300_K_per_cm3": 3.9e+20, "valence_top_at": "X", "distance_to_the_next_valence_band_eV": 0.0}, "structure": {"origin_choice": 2, "cell": {"a": 12.594}, "sites": [["Sr", "8a", 0.125, 0.125, 0.125], ["La", "16d", 0.5, 0.5, 0.5], ["Se", "32e", 0.2615, 0.2615, 0.2615]], "relaxed_in": "r²SCAN+rVV10", "starting_structure": "a guess, made by putting other elements into a known structure and scaling its cell"}, "ground_state": {"method": "r²SCAN+rVV10", "program": "dft", "energy_above_hull_meV_per_atom": 153, "magnetic_order": "none"}, "notes_on_the_results": {"notes": ["Two bands meet at the conduction bottom, to within 5 meV.", "Two bands meet at the valence top, to within 5 meV.", "The remaining notes are on the crystal's structure and ground state.", "The crystal lies 153 meV per atom above another structure of this formula, one from the Materials Project in space group I-42d."]}, "run_times": {"this_property": ["r²SCAN+rVV10 single point with band energies, 2 runs (14 atoms, 3×3×3 k-mesh): 11 s (bands at 1 k-point) and 15 s (bands at 10 k-points) on 4 vCPUs (AMD EPYC).", "r²SCAN+rVV10 single point with band energies, 5 runs (14 atoms, 3×3×3 k-mesh): from 19 s (bands at 207 k-points) to 46 s (bands at 320 k-points) on 16 vCPUs (AMD EPYC), summing to 2.6 min.", "BoltzTraP2, band interpolation and Boltzmann transport (14 atoms, 8 bands, 516 irreducible k-points): 8 s on 4 vCPUs (Intel Xeon).", "Together these used 45 vCPU-minutes."]}}